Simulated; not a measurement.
{"formula": "BiSb3O9", "space_group": "P2_1/m", "property": "relaxed structure and formation energy", "method": {"name": "r²SCAN", "program": "dft", "known_error": "On oxides and halides in our tests, it missed measured formation enthalpies by 0.07 eV per atom and volumes by 1% on average. Its competing phases and elements may have used any of our builds. Put on one zero, their energies agreed within 0.13 meV per atom in nine of ten, but about one magnetic run in fifty ended in another state."}, "notes": ["A learned potential took the relaxation's first steps, and DFT finished it. No distortion of lower symmetry was looked for, except any that an order of spins or orbitals brings, so the crystal may be unstable against one.", "The values with spin–orbit coupling rest on a further run, with no atom moved. All the others leave it out. In our tests on four compounds of Pb, formation energies lay 0.12 eV per atom below measured enthalpies on average without the coupling, and 0.03 below with it.", "The hull is built from a list of measured and predicted phases of these elements, in the same method. Most of those were relaxed by a learned potential and then loosely by DFT, which in a few left the potential's cell as it was.", "Without spin–orbit coupling, which lowers free atoms of Tl, Pb, Bi and Po, the cohesive energy is too high.", "A label such as Sb1 counts that element's sites, in the structure's order.", "The formation energy is relative to rhombohedral Bi, rhombohedral Sb and O₂ molecules.", "Our list of phases has no other structure of this formula, so none was compared."], "values": {"formation_energy_eV_per_atom": -1.459, "energy_above_hull_meV_per_atom": 2, "cohesive_energy_eV_per_atom": 4.19, "band_gap_eV": 2.72, "gap_is_direct": false, "least_direct_gap_eV": 2.77, "density_g_per_cm3": 7.22, "volume_Å3_per_atom": 12.71, "magnetic_order": "none", "formation_energy_with_spin_orbit_eV_per_atom": -1.408, "band_gap_with_spin_orbit_eV": 2.67, "least_direct_gap_with_spin_orbit_eV": 2.7, "dimensions_of_bonding": 3, "is_polar": false, "nearest_neighbours_Å": {"Sb–O": 1.88, "Bi–O": 2.34}, "neighbours": {"Bi": "8 O at 2.34 to 2.53 Å", "Sb1 and Sb2": "6 O at 1.88 to 2.09 Å [SbO₆ octahedron, uneven bonds, angles 76 to 107°]", "O1 and O6": "2 Sb at 1.88 to 1.97 Å (143 to 145° apart)", "O2, O3 and O4": "2 Sb at 1.96 to 2.03 Å (132 to 145° apart) and 1 Bi at 2.34 to 2.46 Å", "O5": "2 Sb at 2.05 and 2.09 Å (104° apart) and 2 Bi at 2.48 and 2.53 Å"}, "shortest_distances_of_other_pairs_Å": {"Sb–Sb": 3.26, "Bi–Sb": 3.48, "Bi–Bi": 3.96}, "lowest_mixture_of_other_formulas": [{"formula": "Sb2O5", "space_group": "C2/c", "share_of_atoms": 0.538, "formation_energy_eV_per_atom": -1.415}, {"formula": "BiSbO4", "space_group": "C2/c", "share_of_atoms": 0.462, "formation_energy_eV_per_atom": -1.516, "structure_is_from": "the Materials Project"}], "energy_above_that_mixture_meV_per_atom": 2}, "structure": {"cell": {"a": 5.456, "b": 7.516, "c": 8.077, "beta": 93.85}, "sites": [["Bi", "2e", 0.0461, 0.25, 0.4316], ["Sb", "2a", 0, 0, 0], ["Sb", "4f", 0.4704, 0.0052, 0.6993], ["O", "2e", 0.1052, 0.25, 0.9909], ["O", "2e", 0.3519, 0.25, 0.6628], ["O", "2e", 0.4204, 0.25, 0.3072], ["O", "4f", 0.1514, 0.5555, 0.7826], ["O", "4f", 0.272, 0.5352, 0.4717], ["O", "4f", 0.3161, 0.5615, 0.1155]], "relaxed_in": "r²SCAN", "before_relaxation": {"source": "a calculated one from the Alexandria database", "space_group": "P2_1/m", "cell": {"a": 5.51, "b": 7.607, "c": 8.192, "beta": 94.01}, "sites": [["Bi", "2e", 0.0463, 0.25, 0.4312], ["Sb", "2a", 0, 0, 0], ["Sb", "4f", 0.4704, 0.0052, 0.6986], ["O", "2e", 0.1102, 0.25, 0.9919], ["O", "2e", 0.3483, 0.25, 0.6622], ["O", "2e", 0.4167, 0.25, 0.3069], ["O", "4f", 0.1504, 0.5565, 0.7819], ["O", "4f", 0.2704, 0.5354, 0.4721], ["O", "4f", 0.3175, 0.5646, 0.1148]]}}, "notes_on_the_results": {"notes": ["Through its 8 O, Bi shares edges with 2 Bi and 6 Sb, and corners with 4 Sb. Through its 6 O, Sb1 shares corners with 2 Bi and 6 Sb (Sb–O–Sb 132 to 145°). Through its 6 O, Sb2 shares edges with 3 Bi and 1 Sb, and corners with 1 Bi and 4 Sb (Sb–O–Sb 132 to 145°).", "The relaxed crystal is itself among the listed phases, one from Alexandria.", "No moments survive from a start with parallel spins.", "The band gap is indirect, from the zone-boundary point k = (0, 0, 0.5) to a point near k = (0.1, 0.01, 0.17). At their nearest, the two edges' k-points lie 0.27 Å⁻¹ apart. The least direct gap lies at a point near k = (0.14, 0, 0.19). Here k is in the reciprocal axes of the conventional cell.", "Without spin–orbit coupling, a wide gap in r²SCAN of an oxide of Bi is typically within about 10% of the measured edge of absorption."]}, "run_times": {"relaxation_and_ground_state": ["The learned potential PET-MAD, first guess at the structure, which DFT may not use (26 atoms): 14 s on 4 vCPUs (AMD EPYC).", "r²SCAN single point, 2 runs (26 atoms, 24 k-points): 15 s and 30 s (spin-polarised) on 4 vCPUs (AMD EPYC).", "r²SCAN single point (26 atoms, 126 k-points): 13 s on 16 vCPUs (AMD EPYC).", "r²SCAN relaxation (26 atoms, 24 k-points, 7 steps): 13 s on 16 vCPUs (AMD EPYC).", "r²SCAN single point with band energies, 2 runs (26 atoms, 24 k-points): 13 s (bands at 36 k-points) and 18 s (bands at 75 k-points) on 16 vCPUs (AMD EPYC).", "r²SCAN+SOC single point with band energies (26 atoms, 24 k-points, bands at 16 k-points): 24 s on 16 vCPUs (AMD EPYC).", "Together these used 26 vCPU-minutes."]}}